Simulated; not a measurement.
{"formula": "ScSbSe3", "space_group": "P2_1/m", "property": "lattice thermal conductivity", "of": {"temperature_K": 600}, "method": {"name": "the phonons' Boltzmann equation with three-phonon, four-phonon and isotope scattering, and wave-like tunnelling between branches, on forces from r²SCAN+rVV10", "program": "The DFT code, phono3py 4.13 and FourPhonon 1.3, with our own scripts for the force constants", "known_error": "In our test of r²SCAN+rVV10 near 300 K on 14 crystals of layers or chains, and none of molecules, it was typically a factor of 1.4 from the measured value, and mostly too high."}, "notes": ["The crystal is taken as perfectly ordered, and any mixing of its elements on one kind of site, as in a solid solution, would usually lower the conductivity, and greatly if their masses differ widely.", "The conductivity is a mean over directions, for the perfect lattice as it is at 0 K, whether or not that survives to this temperature.", "The force constants were fitted to the forces in 142 randomly displaced supercells, with Born charges found by perturbation theory with r²SCAN.", "Across weak bonds the value is the least sure: in three layered crystals, other random supercells moved it by 11 to 24%, and the ratio of the best direction to the worst by up to 37%.", "The strongest bonds set the cubic forces' share, which says little of a loosely held atom.", "The carriers' medians are weighted by the heat that each mode carries, and that of the free path needn't be the product of the other two. These medians follow whichever modes still carry the heat, so more scattering can raise them.", "The carriers' speed along a direction is only its part that way, and the figures that name no direction are of the mean.", "Branches are counted from the lowest at each wavevector.", "The phonons' mesh has 945 wavevectors, and a listed mode's share of the heat is that of all its equivalent wavevectors together. The modes nearest Γ also stand for the longer waves that the mesh misses, so their shares, and those of the lowest frequencies, depend on the mesh.", "Tunnelling between branches is in the conductivity, and is left out of the shares of the heat and of the medians.", "The grains' walls are taken to scatter every phonon. The values by axis within one grain have the bulk crystal's tunnelling.", "An element's sites are numbered in the order in which the structure lists them.", "Wavevectors q are in the reciprocal axes of the conventional cell.", "The values leave out spin–orbit coupling.", "The remaining notes are on the crystal's structure and ground state.", "Without spin–orbit coupling, a narrow gap in r²SCAN+rVV10 of a compound of Sb, Te, Hg or Tl can be too wide as well as too narrow."], "values": {"conductivity_W_per_m_K": 2.0, "conductivity_by_axis_W_per_m_K": {"a": 2.2, "b": 3.1, "c": 0.59}, "isotopically_pure_conductivity_W_per_m_K": 2.0, "conductivity_in_100_nm_grains_W_per_m_K": 1.4, "conductivity_by_axis_within_one_100_nm_grain_W_per_m_K": {"a": 1.5, "b": 2.4, "c": 0.34}, "frequency_below_which_heat_is_carried_in_100_nm_grains_cm-1": {"50%": 42, "90%": 108}, "percent_of_heat_by_the_lowest_three_branches_in_100_nm_grains": 71, "lattice_thermal_diffusivity_mm2_per_s": 1.3, "isochoric_heat_capacity_MJ_per_m3_K": 1.56, "heat_carriers": {"median_free_path_nm": 29, "median_speed_km_per_s": 2.0, "median_lifetime_ps": 14, "percent_of_heat_capacity_that_carries_half_the_heat": 0.84}, "heat_carriers_along_the_best_direction": {"median_speed_km_per_s": 1.6, "median_lifetime_ps": 7.7, "percent_of_heat_capacity_that_carries_half_the_heat": 1.2}, "heat_carriers_along_the_worst_direction": {"median_speed_km_per_s": 1.4, "median_lifetime_ps": 54, "percent_of_heat_capacity_that_carries_half_the_heat": 0.06}, "frequency_below_which_heat_is_carried_cm-1": {"50%": 32, "90%": 90}, "percent_of_heat_by_frequency_cm-1": {"0 to 20": 21, "20 to 40": 40, "40 to 60": 18, "60 to 80": 8, "80 to 100": 5, "100 to 120": 3, "120 to 140": 1, "over 140": 4}, "percent_of_heat_by_branch": {"1": 26, "2": 28, "3": 26, "4": 2, "5": 2, "6": 3, "7 to 30": 13}, "modes_that_carry_the_most_heat": [{"branch": 3, "at": "q = (0, 1/15, 1/7)", "equivalent_wavevectors": 4, "frequency_cm-1": 25, "speed_km_per_s": 3.8, "lifetime_ps": 28, "percent_of_heat": 2.4}, {"branch": 2, "at": "q = (1/9, 0, 0)", "equivalent_wavevectors": 2, "frequency_cm-1": 12, "speed_km_per_s": 2.3, "lifetime_ps": 120, "percent_of_heat": 2.3}, {"branch": 3, "at": "q = (1/9, 0, 0)", "equivalent_wavevectors": 2, "frequency_cm-1": 21, "speed_km_per_s": 3.9, "lifetime_ps": 43, "percent_of_heat": 2.3}, {"branch": 3, "at": "q = (0, 1/15, 0)", "equivalent_wavevectors": 2, "frequency_cm-1": 24, "speed_km_per_s": 4.0, "lifetime_ps": 31, "percent_of_heat": 1.9}, {"branch": 2, "at": "q = (0, 1/15, 0)", "equivalent_wavevectors": 2, "frequency_cm-1": 14, "speed_km_per_s": 2.5, "lifetime_ps": 75, "percent_of_heat": 1.8}, {"branch": 3, "at": "q = (1/9, 1/15, 0)", "equivalent_wavevectors": 4, "frequency_cm-1": 31, "speed_km_per_s": 3.7, "lifetime_ps": 20, "percent_of_heat": 1.7}, {"branch": 3, "at": "q = (0, 0, 1/7)", "equivalent_wavevectors": 2, "frequency_cm-1": 13, "speed_km_per_s": 2.6, "lifetime_ps": 78, "percent_of_heat": 1.7}, {"branch": 2, "at": "q = (0, 1/15, 1/7)", "equivalent_wavevectors": 4, "frequency_cm-1": 16, "speed_km_per_s": 2.3, "lifetime_ps": 52, "percent_of_heat": 1.6}], "heat_capacity_weighted_anharmonic_linewidth_percent_of_frequency": 3.4, "cubic_forces_at_classical_thermal_displacements_percent_of_harmonic": 27, "four_phonon_percent_of_heat_carrying_phonons_scattering": 8, "tunnelling_percent_of_conductivity": 8}, "structure": {"cell": {"a": 7.007, "b": 3.888, "c": 9.657, "beta": 89.94}, "sites": [["Sc", "2e", 0.0688, 0.25, 0.326], ["Sb", "2e", 0.4195, 0.25, 0.7017], ["Se", "2e", 0.0876, 0.25, 0.8323], ["Se", "2e", 0.397, 0.25, 0.1587], ["Se", "2e", 0.7772, 0.25, 0.5095]], "relaxed_in": "r²SCAN+rVV10", "starting_structure": "a calculated one from the Alexandria database"}, "ground_state": {"method": "r²SCAN+rVV10", "program": "dft", "energy_above_hull_meV_per_atom": 27, "magnetic_order": "none"}, "notes_on_the_results": {"notes": ["The conductivity would be 9% higher without four-phonon scattering, and 3% lower in the relaxation-time approximation.", "Our own correction for the longest sound waves, which phono3py's mesh samples poorly, gives 11% of the conductivity.", "Tunnelling isn't calculated again for the mean values without four-phonon scattering, with one isotope of each element and in grains, but is held at 0.16 W/(m K).", "By the fitted force constants, the lowest optical mode at Γ is 52 cm⁻¹, moving the atoms mostly along b, with 64% of its kinetic energy on Sb and 34% on Se (26% on Se2); and the lowest mode of the waves that double the cell, at q = (0, 0, 1/2), is 14 cm⁻¹, moving the atoms mostly along b, with 59% of its kinetic energy on Se (20% on Se1 and 20% on Se3), 30% on Sb and 12% on Sc. Under 40 cm⁻¹ the fit can be off by tens of cm⁻¹, and can hide a weak instability.", "A separate calculation of its harmonic spectrum, by frozen waves, found no imaginary mode at its own wavevectors."]}, "run_times": {"this_property": ["Drawing of randomly displaced supercells: 1 s on 4 vCPUs (Intel Xeon).", "r²SCAN+rVV10 single point, 146 runs: from 7 s (30 atoms, 2×2×2 k-mesh) to 74 s (50 atoms, 10 k-points) on 16 vCPUs, summing to 39 min.", "r²SCAN DFPT permittivity and Born charges with their ground state (10 atoms, 96 k-points, further k-points of its own for the field's response): 43 s on 16 vCPUs (AMD EPYC).", "phono3py and FourPhonon, phonon Boltzmann transport with three-phonon scattering and randomly sampled four-phonon processes, after a fit of force constants to given forces (10 atoms, 945 three-phonon q-points): 5.2 min on 16 vCPUs (Intel Xeon).", "Together these used 12 vCPU-hours."]}}